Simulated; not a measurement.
{"formula": "NiP4", "space_group": "C2/m", "property": "electric field gradients and quadrupole couplings", "method": {"name": "r²SCAN", "program": "our DFT code", "known_error": "In our tests on 74 crystals, 83 quadrupole couplings of various elements lay typically 10% from the measured ones, and within 25% four times in five, though small ones can be far off."}, "notes": ["The gradients are for atoms at rest. Vzz is the tensor's principal value of largest size. A coupling is the size of eQVzz/h, for the isotope's tabulated quadrupole moment Q (Stone, IAEA, INDC(NDS)-0833, 2021). A site's number counts its element's sites in the structure's order.", "The gradient at Ni is less sure than the known error says. In our repeats of gradients over 0.3 × 10²¹ V/m² that passed our other checks, our DFT code's and VASP's sizes differed by over a quarter at 17 of 48 sites of Ni and 12 of 44 of Ir, against 4% of all others."], "caution": "Some of these results are doubtful; see the notes after them.", "values": {"sites": {"Ni": {"Vzz_1e21_V_per_m2": 3.71, "asymmetry": 0.09, "Vzz_axis": "towards a neighbouring P", "isotope": "61Ni", "quadrupole_coupling_size_MHz": 14.6, "highest_NQR_line_MHz": 7.29}, "P1": {"Vzz_1e21_V_per_m2": -5.2, "asymmetry": 0.56}, "P2": {"Vzz_1e21_V_per_m2": -5.98, "asymmetry": 0.69}}}, "structure": {"cell": {"a": 9.691, "b": 3.616, "c": 4.724, "beta": 110.44}, "sites": [["Ni", "2a", 0, 0, 0], ["P", "4i", 0.2279, 0, 0.3435], ["P", "4i", 0.4373, 0, 0.2553]], "relaxed_in": "r²SCAN", "starting_structure": "a calculated one from the Alexandria database"}, "ground_state": {"method": "r²SCAN", "program": "our DFT code", "energy_above_hull_meV_per_atom": 88, "magnetic_order": "none"}, "notes_on_the_results": {"notes": ["By Löwdin's projections, Ni's d orbitals hold 8.80 electrons, and dxy + dx²−y² − (dxz + dyz)/2 − dz² is +0.14, with z along the axis of Vzz. These counts move charge from anions to cations, so they compare only between sites with like neighbours, and to about 0.03 electron. A positive imbalance makes Vzz more positive, but uneven p orbitals, which aren't counted, often outweigh it.", "At P1 and P2, a coarser mesh of k-points may change the gradient by up to a quarter, or by 0.04 × 10²¹ V/m² where it is small.", "The remaining notes are on the crystal's structure and ground state.", "Another structure of this formula, one from Alexandria in space group P2_1/c, lies 45 meV per atom below the crystal."]}, "run_times": {"this_property": ["Our DFT code, r²SCAN single point with electric field gradients, 2 runs (5 atoms): 5 s (2,520 k-points) and 10 s (5,488 k-points) on 16 vCPUs (AMD EPYC).", "Our DFT code, r²SCAN single point (5 atoms, 1,296 k-points): 11 s on 4 vCPUs (AMD EPYC).", "Together these used 4.7 vCPU-minutes."]}}